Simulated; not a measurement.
{"formula": "BaLaAlTe4", "space_group": "P2_1/m", "property": "effective masses", "method": {"name": "r²SCAN+rVV10 without spin–orbit coupling or phonons, as the bare bands' conductivity masses, averaged over each edge's carriers at 300 K", "program": "The DFT code and BoltzTraP2 26.3.1", "known_error": "In our tests against HSE06 with spin–orbit coupling, r²SCAN's mean masses were 8% off for the electrons of 12 semiconductors and 13% off for the holes of nine, which were mostly too light."}, "notes": ["A carrier's mass is the harmonic mean over directions.", "The distance to the next band is the least at one k-point, among the states within 0.1 eV of the edge.", "Spin–orbit coupling on its heavy atoms can change the masses markedly.", "Coordinates of k are in the reciprocal axes of the conventional cell.", "The remaining notes are on the crystal's structure and ground state.", "Without spin–orbit coupling, a narrow gap in r²SCAN+rVV10 of a compound of Sb, Te, Hg or Tl can be too wide as well as too narrow.", "With spin–orbit coupling a gap in r²SCAN+rVV10 is usually too narrow, so it needn't be nearer the real one than the gap without."], "structure": {"cell": {"a": 7.41, "b": 7.55, "c": 9.307, "beta": 107.71}, "sites": [["Ba", "2e", 0.2405, 0.25, 0.0587], ["La", "2e", 0.2339, 0.25, 0.558], ["Al", "2e", 0.7724, 0.25, 0.684], ["Te", "2e", 0.5703, 0.25, 0.4046], ["Te", "2e", 0.5831, 0.25, 0.8756], ["Te", "4f", 0.0126, 0.5108, 0.7342]], "relaxed_in": "r²SCAN+rVV10", "starting_structure": "a calculated one from the Alexandria database"}, "values": {"electron_mass_mₑ": 0.52, "electron_masses_by_direction_mₑ": {"at 6° from [10−1]": 0.43, "along b": 0.55, "at 8° from [101]": 0.59}, "electron_density_of_states_mass_mₑ": 0.51, "effective_density_of_conduction_states_at_300_K_per_cm3": 9e+18, "conduction_bottom_at": "zone-boundary point k = (0.5, 0, 0)", "distance_to_the_next_conduction_band_eV": 0.81, "hole_mass_mₑ": 0.48, "hole_masses_by_direction_mₑ": {"along b": 0.19, "normal to the bc plane": 1.6, "along c": 2.2}, "hole_density_of_states_mass_mₑ": 0.8, "effective_density_of_valence_states_at_300_K_per_cm3": 1.8e+19, "valence_top_at": "Γ", "distance_to_the_next_valence_band_eV": 0.39}, "ground_state": {"method": "r²SCAN+rVV10", "program": "dft", "energy_above_hull_meV_per_atom": 40, "magnetic_order": "none"}, "run_times": {"this_property": ["r²SCAN+rVV10 single point with band energies, 6 runs (14 atoms, 3×3×3 k-mesh): from 11 s (bands at 39 k-points) to 46 s (bands at 320 k-points) on 16 vCPUs (AMD EPYC), summing to 2.6 min.", "BoltzTraP2, band interpolation and Boltzmann transport (14 atoms, 3 bands, 691 irreducible k-points): 23 s on 4 vCPUs (AMD EPYC).", "Together these used 44 vCPU-minutes."]}}